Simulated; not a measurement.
{"formula": "CaNb3O8", "space_group": "Cm", "property": "band gap", "method": {"name": "HSE06, without phonons or spin–orbit coupling", "program": "dft", "known_error": "We have no test on such magnets, and in our tests on 44 magnetic insulators of 3d metals HSE06 missed the measured gap by 0.7 eV on average."}, "notes": ["The least direct gap is taken within one spin.", "HSE06's band edges were sought on its k-mesh, at points where the ground state's bands lie at or near their edges, and where its own levels pointed to a narrower gap. So a place that symmetry doesn't fix is usually taken from those bands, and is only rough.", "An atomic sphere holds only a third to three quarters of a 4d or 5d ion's spin.", "Coordinates of k are in the reciprocal axes of the conventional cell.", "The remaining notes are on the crystal's structure and ground state.", "Without a U, r²SCAN can turn an insulating oxide or halide with moments into a metal.", "r²SCAN can give a metal moments that are too large, or that the real one lacks, and can choose the wrong order."], "caution": "Some of these results are doubtful; see the notes after them.", "structure": {"cell": {"a": 13.183, "b": 3.917, "c": 6.931, "beta": 105.27}, "sites": [["Ca", "2a", 0, 0, 0], ["Nb", "2a", 0.0973, 0, 0.5838], ["Nb", "2a", 0.2967, 0, 0.0075], ["Nb", "2a", 0.3896, 0, 0.5821], ["O", "2a", 0.0719, 0, 0.3218], ["O", "2a", 0.1514, 0, 0.914], ["O", "2a", 0.2503, 0, 0.6389], ["O", "2a", 0.3388, 0, 0.2988], ["O", "2a", 0.4255, 0, 0.9027], ["O", "2a", 0.5555, 0, 0.6101], ["O", "2a", 0.8161, 0, 0.0097], ["O", "2a", 0.937, 0, 0.62]], "relaxed_in": "r²SCAN", "starting_structure": "a calculated one from the Alexandria database"}, "values": {"band_gap_eV": 0.6, "gap_type": "between opposite spins", "valence_top_at": "near k = (0, 0.25, 0.5)", "conduction_bottom_at": "Γ", "least_direct_gap_eV": 0.88, "least_direct_gap_at": "near k = (1, 0.13, −0.5)", "sizes_of_the_largest_moments_within_atomic_spheres_μB": {"Nb": 0.34}}, "ground_state": {"method": "r²SCAN", "program": "dft", "energy_above_hull_meV_per_atom": 97, "band_gap_eV": 0.0, "magnetic_order": "ferromagnetic", "kind_of_order_is_decided_in_this_method": false}, "notes_on_the_results": {"notes": ["The valence top is in the majority spin, and the conduction bottom in the other.", "HSE06 can hold up moments and open a false gap in a compound of a 4d or 5d metal that is really a metal, as many ruthenates and molybdates are.", "The structure was relaxed as a metal's, since r²SCAN leaves it no gap.", "The remaining notes are on the crystal's structure and ground state.", "The magnetic order is undecided, since the lowest states are too close to rank with confidence.", "The gap depends on the order: in r²SCAN and on the same k-points, another state, with opposed spins and no net moment, has a gap of 0.26 eV."]}, "run_times": {"this_property": ["HSE06 single point with band energies, 2 runs (12 atoms, 96 k-points, spin-polarised): 89 s (bands at 16 k-points) and 92 s (bands at 4 k-points) on 16 vCPUs (AMD EPYC).", "PBEsol+U single point, 2 runs (12 atoms, 16 k-points, spin-polarised): 7 to 17 s each on 4 vCPUs.", "PBEsol+U search for the lowest filling of the orbitals (12 atoms, 16 k-points, spin-polarised, light settings): 32 s on 4 vCPUs (Intel Xeon 6975P-C).", "HSE06 single point with band energies (12 atoms, 96 k-points, bands at 4 k-points, spin-polarised): 82 min on 16 vCPUs (AMD EPYC).", "Together these used 23 vCPU-hours."]}}